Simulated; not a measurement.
{"formula": "Ni2Mn3Ti(PO4)6", "space_group": "P1", "property": "orbital make-up of the electronic states", "method": {"name": "r²SCAN+U (U = 2.4 eV on Ni, 1.7 eV on Mn and 1.4 eV on Ti), with Löwdin's projections of the states", "program": "our DFT code", "known_error": "In our tests on eleven compounds of Cr to Ni, VASP's U, which acts on other orbitals than our DFT code's, gave the d states 1 to 9 points more of the valence edge, in one made the lowest empty state another band's, and moved the d states' centre up by up to 0.4 eV and the anion's p down by up to 0.6 in the five where those were compared, while another choice of orbitals often changes a share by 10 to 60% of itself."}, "notes": ["Our DFT code projects the states on free atoms' orbitals, made orthogonal by Löwdin's method, and our own script averages over energy, so counts and shares are approximate.", "A shell's centre is the mean energy of the middle 80% of its filled states, over all its element's atoms, and its marks are the means around their 10% and 90% points. Its count includes its share of the bonds, so a formally empty shell has one too.", "What a shell has below the lowest energy that is counted, as in the 2s bands of N, O and F, is left out, so its count can be short.", "Energies are from the valence-band top, and states are counted down to −12 eV. A shell may have gaps between its marks, so its centre is a mean and needn't be a level. Weight in a distant band can pull a mark far out, and the centre too.", "The U lowers the filled states of the shell that it acts on and raises the empty ones, so these figures depend on its size.", "The shares of the highest filled and the lowest empty state are means over any states that are degenerate with them. Those within 0.3 eV can differ, since a flatter band nearby can outweigh that state.", "The rest of the states lies in shells that aren't named, such as most elements' outer s, or in no orbital, as between the atoms. Most metals' empty p shells aren't projected on, so their neighbours' counts and shares take in part of that weight.", "The remaining notes are on the crystal's structure and ground state.", "In our tests on oxides, the gap in r²SCAN with a U missed measured ones by 0.5 eV on average, and was about as often too wide as too narrow.", "r²SCAN+U can choose the wrong magnetic order, or give one to a crystal that really has none.", "With a U, an order of the d orbitals can distort a crystal far more than it really does."], "caution": "The crystal's structure or ground state is in some doubt; see the notes after the results.", "values": {"filled_shells": {"Ni 3d": {"electrons_per_atom": 8.2, "centre_eV": -3.61, "lower_mark_eV": -6.1, "upper_mark_eV": -2.2}, "Mn 3d": {"electrons_per_atom": 4.8, "centre_eV": -4.16, "lower_mark_eV": -7.2, "upper_mark_eV": -1.1}, "Ti 3d": {"electrons_per_atom": 1.9, "centre_eV": -4.93, "lower_mark_eV": -8.2, "upper_mark_eV": -2.0}, "P 3p": {"electrons_per_atom": 1.0, "centre_eV": -6.01, "lower_mark_eV": -7.6, "upper_mark_eV": -3.0}, "O 2p": {"electrons_per_atom": 5.0, "centre_eV": -3.82, "lower_mark_eV": -7.6, "upper_mark_eV": -1.3}}, "shares_within_0.3_eV_of_the_valence_band_top_percent": {"O 2p": 47, "Mn 3d": 43, "P 3p": 2, "Ti 3d": 1, "Ni 3d": 1, "the rest": 7}, "shares_within_0.3_eV_of_the_conduction_band_bottom_percent": {"Mn 3d": 56, "O 2p": 31, "P 3p": 2, "the rest": 10}, "shares_of_the_highest_filled_state_percent": {"O 2p": 47, "Mn 3d": 43, "P 3p": 1, "Ni 3d": 1, "Ti 3d": 1, "the rest": 6}, "shares_of_the_lowest_empty_state_percent": {"Mn 3d": 60, "O 2p": 25, "P 3p": 3, "the rest": 12}, "other_spins_edge_below_the_valence_band_top_eV": 0.02, "other_spins_edge_above_the_conduction_band_bottom_eV": 0.79, "top_and_bottom_have_opposite_spins": true}, "structure": {"cell": {"a": 8.231, "b": 8.434, "c": 8.445, "alpha": 119.89, "beta": 118.56, "gamma": 90.02}, "sites": [["Ni", "1a", 0, 0, 0], ["Ni", "1a", 0.4985, 0.4974, 0.9942], ["Mn", "1a", 0.1394, 0.855, 0.71], ["Mn", "1a", 0.3644, 0.6415, 0.2855], ["Mn", "1a", 0.6426, 0.357, 0.716], ["Ti", "1a", 0.8549, 0.1386, 0.2838], ["P", "1a", 0.0424, 0.2432, 0.7841], ["P", "1a", 0.2534, 0.457, 0.4973], ["P", "1a", 0.4516, 0.9617, 0.2166], ["P", "1a", 0.5467, 0.0445, 0.7933], ["P", "1a", 0.7517, 0.5435, 0.5031], ["P", "1a", 0.955, 0.7414, 0.1953], ["O", "1a", 0.0541, 0.0815, 0.8238], ["O", "1a", 0.0948, 0.257, 0.3239], ["O", "1a", 0.1176, 0.6792, 0.1696], ["O", "1a", 0.1909, 0.6168, 0.6217], ["O", "1a", 0.2396, 0.3974, 0.9391], ["O", "1a", 0.2523, 0.9463, 0.0495], ["O", "1a", 0.3146, 0.4911, 0.3718], ["O", "1a", 0.3835, 0.0091, 0.8205], ["O", "1a", 0.417, 0.4405, 0.681], ["O", "1a", 0.4531, 0.7627, 0.1824], ["O", "1a", 0.5029, 0.1217, 0.444], ["O", "1a", 0.5222, 0.8917, 0.5842], ["O", "1a", 0.5581, 0.2467, 0.8272], ["O", "1a", 0.5902, 0.5491, 0.3127], ["O", "1a", 0.6081, 0.0072, 0.1821], ["O", "1a", 0.6832, 0.501, 0.6206], ["O", "1a", 0.7481, 0.0731, 0.9816], ["O", "1a", 0.7517, 0.5788, 0.0116], ["O", "1a", 0.8272, 0.3852, 0.3957], ["O", "1a", 0.8834, 0.316, 0.8167], ["O", "1a", 0.9113, 0.7412, 0.6838], ["O", "1a", 0.9349, 0.9057, 0.1573], ["O", "1a", 0.9778, 0.7975, 0.4047], ["O", "1a", 0.9825, 0.1638, 0.5498]], "relaxed_in": "r²SCAN+U (U = 2.4 eV on Ni, 1.7 eV on Mn and 1.4 eV on Ti)", "starting_structure": "a calculated one from the Materials Project"}, "ground_state": {"method": "r²SCAN+U", "program": "our DFT code", "energy_above_hull_meV_per_atom": 42, "magnetic_order": "ferrimagnetic"}, "notes_on_the_results": {"notes": ["The remaining notes are on the crystal's structure and ground state.", "The crystal's relaxation began in space group R3 with 36 atoms in the primitive cell, and didn't keep that symmetry.", "The electrons with a U may settle in several states, and this is the lowest that a search found in this cell."]}, "run_times": {"this_property": ["Our DFT code, r²SCAN+U single point with density of states (36 atoms, 5×5×5 k-mesh, 576-point k-mesh for the density of states, spin-polarised): 17 min on 16 vCPUs (AMD EPYC)."]}}